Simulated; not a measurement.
{"formula": "CaPdSi", "space_group": "Imm2", "property": "electric field gradients and quadrupole couplings", "method": {"name": "r²SCAN", "program": "our DFT code", "known_error": "In our tests on 74 crystals, 83 quadrupole couplings of various elements lay typically 10% from the measured ones, and within 25% four times in five, though small ones can be far off."}, "notes": ["The gradients are for atoms at rest. Vzz is the tensor's principal value of largest size. A coupling is the size of eQVzz/h, for the isotope's tabulated quadrupole moment Q (Stone, IAEA, INDC(NDS)-0833, 2021). A site's number counts its element's sites in the structure's order.", "The gradient at Pd is what is left of large parts that cancel. In our repeats of gradients over 0.3 × 10²¹ V/m² that passed our other checks, our DFT code's and VASP's sizes differed by over a quarter at 3 of 36 sites of Pd and 12 of 55 of Pt."], "caution": "Some of these results are doubtful; see the notes after them.", "structure": {"cell": {"a": 4.323, "b": 7.164, "c": 7.36}, "sites": [["Ca", "2a", 0, 0, 0], ["Ca", "2b", 0, 0.5, 0.1073], ["Pd", "4d", 0, 0.2054, 0.3932], ["Si", "4d", 0, 0.3239, 0.7207]], "relaxed_in": "r²SCAN", "starting_structure": "a calculated one from the Open Quantum Materials Database"}, "values": {"sites": {"Ca1": {"Vzz_1e21_V_per_m2": 1.71, "asymmetry": 0.3, "Vzz_axis": "along c", "isotope": "43Ca", "quadrupole_coupling_size_MHz": 1.69, "highest_NQR_line_MHz": 0.359}, "Ca2": {"Vzz_1e21_V_per_m2": -1.31, "asymmetry": 0.64, "Vzz_axis": "along b", "isotope": "43Ca", "quadrupole_coupling_size_MHz": 1.29, "highest_NQR_line_MHz": 0.264}, "Pd": {"Vzz_1e21_V_per_m2": 10.2, "asymmetry": 0.05, "isotope": "105Pd", "quadrupole_coupling_size_MHz": 163, "highest_NQR_line_MHz": 48.9}, "Si": {"Vzz_1e21_V_per_m2": 1.7, "asymmetry": 0.05}}}, "ground_state": {"method": "r²SCAN", "program": "our DFT code", "energy_above_hull_meV_per_atom": 24, "magnetic_order": "none"}, "notes_on_the_results": {"notes": ["At Pd and Si, a coarser mesh of k-points may change the gradient by up to a quarter, or by 0.04 × 10²¹ V/m² where it is small.", "The remaining notes are on the crystal's structure and ground state.", "Another structure of this formula, one from the Materials Project in space group P2_1/c, lies 16 meV per atom below the crystal."]}, "run_times": {"this_property": ["Our DFT code, r²SCAN single point with electric field gradients, 2 runs (6 atoms): 14 s (2,048 k-points) and 22 s (4,000 k-points) on 16 vCPUs (AMD EPYC)."]}}